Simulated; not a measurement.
{"formula": "LiBiF4", "space_group": "I4_1/a", "property": "vacancy", "of": {"defect": "F vacancy", "charge": 0}, "method": {"name": "r²SCAN supercell, relaxed in a fixed cell", "program": "dft", "known_error": "In 25 pure metals the vacancy's energy was 0.3 eV from the measured one on average and up to 1.1 eV off, and five vacancies other than O's in compounds with a gap were 0.2 to 1.1 eV too low; no alloy or metallic compound was checked, and of magnetic compounds only two oxides, whose O vacancies were 0.3 and 0.9 eV too high."}, "notes": ["It is in a supercell of 60 atoms that repeats every 10.0 Å.", "In the compound the chemical potential of F is at most its element's, and wherever it is lower, the vacancy costs less by as much.", "Only the neutral defect was calculated, though in a crystal with a gap a charged one may cost less.", "The values leave out spin–orbit coupling.", "The remaining notes are on the crystal's structure and ground state.", "Without spin–orbit coupling, the gap in r²SCAN of a compound of Pb, Bi or Po can be far wider than the real one, as it is in PbTe and Bi₂Te₃.", "With spin–orbit coupling a gap in r²SCAN is usually too narrow, so it needn't be nearer the real one than the gap without."], "caution": "The crystal's structure or ground state is in some doubt; see the notes after the results.", "structure": {"origin_choice": 2, "cell": {"a": 5.264, "c": 11.239}, "sites": [["Li", "4a", 0, 0.25, 0.125], ["Bi", "4b", 0, 0.25, 0.625], ["F", "16f", 0.158, 0.0243, 0.795]], "relaxed_in": "r²SCAN", "starting_structure": "a measured one from the Crystallography Open Database"}, "values": {"formation_energy_with_its_atom_put_in_its_element_eV": 5.2, "the_same_with_no_atom_moved_eV": 5.59, "element_as": "F₂ molecules", "change_of_net_moment_muB": 1.0}, "ground_state": {"method": "r²SCAN", "program": "dft", "energy_above_hull_meV_per_atom": 0, "magnetic_order": "none"}, "notes_on_the_results": {"notes": ["Relaxing moves the nearest atom, Li, by 0.76 Å outwards. The distances that shorten by 0.4 Å or more, to under 3.6 Å, are 1 F–Li from 3.00 to 1.96 Å, 1 Bi–Li from 3.72 to 3.24 Å, 1 Bi–Li from 3.85 to 3.39 Å, 1 Li–Li from 3.85 to 3.17 Å and 2 F–Li from 4.00 to 3.50 Å.", "The crystal's gap in r²SCAN is 5.40 eV, and the vacancy leaves 1.0 electrons in it, about 2.9 eV above the valence band, and 1.0 empty states in it, about 4.3 eV above the valence band.", "A learned potential (PET-OMat) gave DFT its first guess, and found no other low minimum by pushing the atoms around this vacancy. From the undistorted crystal, DFT reached the same energy.", "The remaining notes are on the crystal's structure and ground state.", "Learned potentials relaxed some other structures of this formula and put them higher, and DFT didn't calculate them, so one may still be lower."]}, "run_times": {"this_property": ["The learned potential PET-OMat, relaxations of a supercell with a vacancy (59 atoms, 1 defect position): 50 s on 16 vCPUs (AMD EPYC).", "r²SCAN relaxation in a fixed cell, 5 runs (2×2×2 k-mesh): from 25 s (60 atoms, 6 steps) to 44 s (59 atoms, spin-polarised, 7 steps) on 16 vCPUs (AMD EPYC), summing to 2.8 min.", "r²SCAN single point, 6 runs (59 atoms, spin-polarised): from 18 s (2×2×2 k-mesh) to 54 s (3×3×3 k-mesh) on 16 vCPUs (AMD EPYC), summing to 2.6 min.", "r²SCAN single point, 2 runs (12 atoms): 6 s (40 k-points) and 7 s (135 k-points) on 4 vCPUs (AMD EPYC).", "Together these used 1.7 vCPU-hours.", "Its runs, timed or not, include those on the perfect crystal, but not any shared ones behind its element's energy."]}}